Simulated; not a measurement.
{"formula": "HfB2", "space_group": "P6/mmm", "property": "the elastic constants, and the bulk, shear and Young's moduli", "method": {"name": "small strains, starting from the crystal as relaxed in r²SCAN+rVV10", "program": "our DFT code", "run_in": "r²SCAN+rVV10", "as_run": ["Our DFT code strained the relaxed crystal, in r²SCAN+rVV10."], "in_general": "The cell is strained slightly along each independent direction, its atoms are relaxed, and the elastic constants are read from the stresses, in the ground state's own method and magnetic order. The moduli are Hill's means for a dense polycrystal at 0 K. They say how a perfect crystal gives at first, and nothing of when it yields or breaks. Our DFT code, VASP or ABINIT gives the forces and stresses, and our own scripts fit the constants to them. Outside our DFT code they also relax the atoms, and they correct VASP's stress for its cutoff."}, "notes": ["Our DFT code strained the relaxed crystal, in r²SCAN+rVV10."], "structure": {"cell": {"a": 3.132, "c": 3.471}, "sites": [["Hf", "1a", 0, 0, 0], ["B", "2d", "1/3", "2/3", 0.5]], "relaxed_in": "r²SCAN+rVV10", "starting_structure": "a measured one from the Crystallography Open Database"}, "values": {"bulk_modulus_in_GPa": 260, "shear_modulus_in_GPa": 256, "Young's_modulus_in_GPa": 578}, "notes_on_the_results": {"notes": ["Elastic constants in GPa (atoms relaxed under strains of about 2%, x along a and y in the plane of a and b): C₁₁ = 627, C₁₂ = 64.4, C₁₃ = 126, C₃₃ = 463, C₄₄ = 274.", "A polycrystal, by Hill's mean: bulk modulus 260 GPa, shear modulus 256 GPa, Young's modulus 578 GPa, Poisson's ratio 0.13."]}, "run_times": {"this_calculation": ["Our DFT code, r²SCAN+rVV10 relaxation in a fixed cell for the elastic constants, 4 runs (3 atoms, 11,109 k-points): from 3 s (1 step) to 28 s (3 steps) on 16 vCPUs (AMD EPYC), summing to 62 s."]}}